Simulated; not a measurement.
{"formula": "Ca4P2Te", "space_group": "I-42d", "property": "surface energy and band edges", "of": {"face": "(1 0 0)", "termination": "half a plane of Te, with 2 Ca at 0.65 Å beneath it as cut"}, "method": {"name": "r²SCAN+rVV10 on a slab, with HSE06 for the band edges that are marked so", "program": "dft", "known_error": "In our tests on ten faces, ionisation energies were on average 0.4 eV off in HSE06 and 0.8 in r²SCAN, and up to 1.1 and 1.7 too low (MgO), and seven faces' affinities 0.3 and 0.4 eV off on average, and up to 0.9 and 1.2; the surface energy is untested."}, "notes": ["The band edges are the crystal's own, and leave out the face's states in the gap.", "The cut leaves half of one plane on each side, and a face that ends in a whole plane can have very different values.", "The cut breaks 10.0 Ca–P (2.96 to 3.16 Å) and 10.0 Ca–Te (3.07 to 3.30 Å) bonds per nm², for the two new faces together.", "The slab is bare and stoichiometric. A learned potential (PET-OMat) chose its cut and starting positions, from which r²SCAN+rVV10 relaxed it, with its middle held. A reconstruction may have been missed.", "The values leave out spin–orbit coupling.", "The remaining notes are on the crystal's structure and ground state.", "The gap in r²SCAN+rVV10 is typically 20 to 30% too narrow, by our tests."], "structure": {"cell": {"a": 8.96, "c": 8.887}, "sites": [["Ca", "16e", 0.0725, 0.1725, 0.3199], ["P", "8d", 0.3721, 0.25, 0.125], ["Te", "4a", 0, 0, 0]], "relaxed_in": "r²SCAN+rVV10", "starting_structure": "a guess, made by putting other elements into another crystal's structure, and relaxing or resizing it with learned potentials", "slab": {"atoms": 70, "thickness_A": 22.4, "surface_cell": {"a": 8.89, "b": 8.96, "gamma": 90.0}}}, "values": {"surface_energy_J_per_m2": 0.84, "ionisation_energy_eV": 4.27, "electron_affinity_eV": 2.27, "ionisation_energy_hse06_eV": 4.42, "electron_affinity_hse06_eV": 2.0, "gap_at_face_eV": 1.79, "empty_surface_states_below_conduction_bottom_eV": 0.21, "tensile_surface_stress_averaged_over_directions_N_per_m": 0.9, "outer_atoms_move_out_from_slab_middle_A": {"Te": 0.26}}, "ground_state": {"method": "r²SCAN+rVV10", "program": "dft", "energy_above_hull_meV_per_atom": 0, "magnetic_order": "none"}, "run_times": {"this_property": ["The learned potential PET-OMat, first guess at the structure, which DFT may not use (14 atoms): 8 s on 4 vCPUs (AMD EPYC).", "The learned potential PET-OMat, screening and relaxations of candidate slabs, 4 runs (at most 128 atoms): from 41 s (1 face) to 4.6 min (12 faces) on 16 vCPUs (AMD EPYC), summing to 7.6 min.", "r²SCAN+rVV10 single point, 28 runs: from 15 s (14 atoms, 66 k-points) to 12 min (112 atoms, 21 k-points, cell with vacuum) on 16 vCPUs, summing to 71 min.", "r²SCAN+rVV10 single point, 5 runs: from 13 s (14 atoms, 54 k-points) to 62 s (28 atoms, 24 k-points) on 4 vCPUs (Intel Xeon), summing to 2.7 min.", "r²SCAN+rVV10 relaxation in a fixed cell, 8 runs (cell with vacuum): from 27 s (28 atoms, 9 k-points, 4 steps) to 4.0 min (84 atoms, 6 k-points, 6 steps) on 16 vCPUs (Intel Xeon), summing to 15 min.", "r²SCAN+rVV10 single point with band energies, 4 runs (cell with vacuum): from 2.1 min (42 atoms, 9 k-points, bands at 20 k-points) to 7.6 min (84 atoms, 8 k-points, bands at 17 k-points) on 16 vCPUs (Intel Xeon), summing to 21 min.", "r²SCAN+rVV10 single point with band energies (14 atoms, 3×3×3 k-mesh, bands at 1 k-point): 12 s on 4 vCPUs (Intel Xeon).", "HSE06 single point with band energies (14 atoms, 3×3×3 k-mesh, bands at 1 k-point): 32 s on 16 vCPUs (Intel Xeon).", "HSE06 single point, 3 runs (cell with vacuum): from 56 s (28 atoms, 4 k-points) to 2.8 min (56 atoms, 2 k-points) on 16 vCPUs (Intel Xeon), summing to 5.3 min.", "Together these used 32 vCPU-hours.", "These runs were for 7 cuts of its faces together."]}}